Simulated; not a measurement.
{"title": "Selective deposition: binding and first reactions of phenol on bare Ru(0001)", "notation": "A star marks what is bound to the surface.", "series": [{"series": "Selective deposition: phenol on each surface", "what_changes": "the surface"}, {"series": "Selective deposition: each inhibitor on bare Ru(0001)", "what_changes": "the inhibitor"}], "method": {"slab": "The slab was cut from the bulk crystal, with 4 atomic layers. The lowest 2 are held at the bulk's places. For this record DFT relaxed all but the 32 held atoms of the slab's 64 (Ru₆₄), in a periodic cell of 10.79 by 10.79 Å at 120° (1.01 nm²) that is 27.5 Å high.", "dft": "Plane-wave PAW DFT, with a cutoff of 540 eV (around which the plane waves fade out), a 3×3 mesh of k-points shifted from Γ by 0.5 and 0.5 of a step, Gaussian smearing of 0.2 eV and a dipole correction. Each gas is one molecule in a box, at the same cutoff. Structures were converged on r²SCAN+rVV10's own forces, to 0.03 eV/Å unless a doubt says otherwise, by our optimiser, in which a learned potential only chooses the next point. Each energy is then a single point with a search for lower electronic states, magnetic ones included. The values in optB88-vdW, rev-vdW-DF2 and RPBE are such single points on r²SCAN+rVV10's structures, and not those methods' own minima or saddles. RPBE has no dispersion term, so can put a state that dispersion binds, as it does a large adsorbed molecule, far too high.", "search_for_poses": "Poses of the whole molecule were proposed by the learned potential PET-MAD-S 1.6.0 and another learned potential, from 240 starts and by brief heating. DFT relaxed 6 of the lowest. The bound state is the lowest that stayed whole, of those and of the reactions' own starts, and a lower one may exist.", "search_for_reactions": "The sorts of reaction were chosen by rule, from the molecule's groups and the face's sites. Each was searched with the potential PET-MAD (PET-MAD-S 1.6, learned from r²SCAN without spin), with D3(BJ) added, from many docked starts at a few sites of each kind and from the lowest poses, by climbing from half-made bonds and by driving them. DFT followed the likeliest paths of the likeliest sorts, going by their tops and by how firmly their products are held. A product is its own path's, and a lower one may lie at another site. A saddle has a negative curvature in DFT, and was followed down on both sides. No barrier was searched for between the gas, the bound state and a path's own start. A lower path, or another reaction altogether, may exist.", "warnings": "The optimiser's points go through the program's interface for dynamics, which can warn of a trajectory's energy whenever the search jumps to an unrelated structure. A real change of electronic state at a given structure shows against its single point, and is then listed as a doubt.", "states": "All of these are r²SCAN+rVV10's, unless a key names another method. An atom's number is its place in the cell, and a bonded neighbour is any atom within about 1.3 times the sum of the covalent radii, which at a saddle can be a mere contact. Energies count from the surface before the step, with any arriving gas far away. An imaginary wavenumber is from DFT's curvature along a direction that the optimiser's model gave, so its size is a lower limit. Where a molecule has no bound empty level, its LUMO is a state of its box. A d band's centre is taken from 10 eV below the Fermi level to 5 eV above. The dipole is the whole cell's, and is positive where its positive end is on top. Lists of vibrations hold the other atoms still, and so can give a smaller imaginary one. Positions are those of the molecule and the atoms that hold it, with the vacuum along +z."}, "known_errors": ["This method's transition states missed our check against measurements: r²SCAN+rVV10 put 18 of 19, mostly of small molecules on silicon and metals, lower against the gas than experiments do, and was off by 0.38 eV on average (76% of their mean size, or 3.7 decades in a rate at 250 °C), and rev-vdW-DF2 by 0.30 eV (59%). A second check judged r²SCAN+rVV10's mean errors by pass marks that we fixed beforehand. Its measurements are mostly of small molecules, and its desorptions mostly of weakly bound ones, near 200 K. The 55 free-energy barriers to desorption from metals were 22% off, mostly too high, which passes, but is no better than guessing one value for all (rev-vdW-DF2 was 30% off, mostly too low, and misses). Without Au and Ag r²SCAN+rVV10's error is 32%, which would miss. The 31 on bare oxides and graphite were 18% off, which passes (rev-vdW-DF2 was 29% off, and misses). The 20 prefactors of desorption were 1.5 decades off, mostly too high, which only just passes, but is no better than guessing one value for all. The 16 free-energy barriers to a first reaction on metals were 26% off, mostly too low, which misses (rev-vdW-DF2 was 26% off, mostly too low, and misses). The 14 free-energy barriers to a layer's decomposition on metals were 51% off, mostly too high, which misses, and is no better than guessing one value for all (rev-vdW-DF2 was 50% off, and misses). The worst was four times too high, in a perfect layer that left its fragments no free site, and 3 more layers gave no value. The 10 chances that a precursor reacts at a collision were 4.2 decades off, too high in 8, which misses, and is no better than guessing one value for all (rev-vdW-DF2 was 4.0 decades off, too high in 8, and misses). About half of those references are our estimates from the dose that saturates a face, whereas the calculation is for its best site. The 12 chances that H₂ or CH₄ reacts at a collision with a metal were 1.6 decades off, too high in 12, which passes (rev-vdW-DF2 was 1.0 decades off, too high in 10, and passes). The 43 full layers' densities were 27% off, which misses. On metals the outcome was right for 42 of 43 molecules that react on heating, and 18 of 27 that leave whole, which misses. Another 5 of its slowest cases hadn't ended. No rate was checked for a precursor of Mo, Ru or Hf, on a native oxide, or for any precursor on a layer.", "In r²SCAN+rVV10, 39 bound states moved by 0.02 eV on average (1% of the binding), and by 0.2 eV at most. The tops of 34 fastest reactions moved by 0.11 eV (11% of the barrier): four were lower by 0.1 to 0.5 eV, and three were higher, the worst by 0.8 and 1.2 eV. Once a slower reaction's top fell by 0.5 eV, which made it the fastest. Both searches share their potentials and their rules for sites, so they can miss the same path.", "Outside the rates, energies are electronic ones, extrapolated to no smearing, with no zero-point, thermal or entropy terms and no spin–orbit coupling. They hold for this slab and coverage, and the slab's size wasn't varied for this case.", "The face is one ideal slab, without steps, defects or impurities other than any that its description names, and it carries one such molecule in each cell.", "These are calculated steps on ideal slabs, and no forecast of whether or where a film grows, even where the methods agree. A rule that we built on such steps called 22 of 50 published cases of selective deposition rightly (44%), where always saying “no selectivity” gets 25."], "binding": {"value": {"quantity": "adsorption energy, which is negative where it binds. With its sign turned it's the barrier to desorption, if none lies in the way of adsorption", "eV": {"r²SCAN+rVV10": -2.93, "optB88-vdW": -2.23, "rev-vdW-DF2": -2.48, "RPBE": -0.46}, "agreement": "The slab's 3 methods with dispersion agree on the sign, and span 0.70 eV, or 24% of r²SCAN+rVV10's value. RPBE, without dispersion, has the same sign as r²SCAN+rVV10."}, "relaxed_poses_above_the_lowest_in_r²SCAN+rVV10_eV": "0.00, 0.01, 0.01, 0.01, 0.16, 0.26. These are the relaxations' own energies, before any search for a lower magnetic state.", "held_by": "4 bonds between its C and the face's Ru", "shortest_distances_Å": {"its C to the face's Ru": 2.16}, "its_most_stretched_bond": "C–C, by 4%", "states": {"the surface alone": {"bonded_neighbours_Å": {"Ru52": "9 Ru at 2.57 to 2.70", "Ru64": "9 Ru at 2.57 to 2.70"}, "bader_charges_e": {"Ru52": -0.06, "Ru64": -0.06}, "work_function_eV": 5.15, "d_band_centres_from_the_fermi_level_eV": {"Ru52": -1.65, "Ru64": -1.65}, "dipole_e_Å": 0.02}, "the free molecule": {"bonded_neighbours_Å": {"O65": "H72 0.96, C66 1.36", "C69": "H75 1.08, C70 1.39, C68 1.39", "C71": "H77 1.09, C70 1.39, C66 1.39"}, "bader_charges_e": {"O65": -1.15, "C69": -0.01, "C71": -0.02}, "homo_lumo_gap_eV": {"r²SCAN+rVV10": 4.66}}, "the bound molecule": {"bonded_neighbours_Å": {"Ru52": "C69 2.16, C68 2.52, 9 Ru at 2.60 to 2.76", "Ru64": "C71 2.16, 9 Ru at 2.59 to 2.77", "O65": "H72 0.98, C66 1.37", "C69": "H75 1.08, C68 1.43, C70 1.43, Ru52 2.16", "C71": "H77 1.08, C66 1.43, C70 1.44, Ru64 2.16"}, "bader_charges_e": {"Ru52": 0.1, "Ru64": 0.09, "O65": -1.16, "C69": -0.1, "C71": -0.09, "sum over the atoms from the gas": -0.35}, "work_function_eV": 3.97, "dipole_e_Å": 0.66}}, "vibrations": {"method": "r²SCAN+rVV10, harmonic, with imaginary wavenumbers written as negative", "moving_atoms": "C6H6O", "zero_point_energy_less_the_reactants_eV": -0.07, "wavenumbers_per_cm": [3534, 3154, 3149, 3134, 3062, 3052, 1475, 1447, 1410, 1399, 1355, 1305, 1202, 1153, 1124, 1107, 990, 984, 931, 865, 855, 785, 758, 752, 743, 641, 570, 520, 507, 496, 485, 394, 382, 255, 252, 169, 94, 92, 73]}, "positions_Å": "Ru49 1.35 0.82 12.33; Ru52 2.72 -1.57 12.35; Ru64 -0.03 -1.57 12.34; O65 -1.00 0.66 14.69; C66 0.18 -0.01 14.47; C67 1.43 0.68 14.49; C68 2.63 -0.12 14.41; C69 2.58 -1.55 14.50; C70 1.30 -2.20 14.42; C71 0.07 -1.44 14.49; H72 -0.83 1.63 14.69; H73 1.47 1.67 14.92; H74 3.57 0.37 14.68; H75 3.43 -2.09 14.88; H76 1.25 -3.25 14.70; H77 -0.82 -1.88 14.92"}, "reactions": [{"sort": "scission of its O–H bond", "equation": "phenol → OPh* + H*, by O–H scission", "reacting_bonds": {"where_the_path's_search_began": "with the molecule's H brought to a Ru atom bonded to nine Ru, and its O to a Ru atom bonded to nine Ru", "bonds_to_break": ["O65–H72"], "pairs_that_the_search_drew_together": ["H72–Ru51", "O65–Ru56"]}, "outcome": "One saddle was found on the path. The product has a lower form, which a learned potential found and DFT relaxed, and the way to it wasn't calculated. The reaction energy is that form's.", "values": [{"quantity": "barrier, from the bound molecule to the highest saddle", "eV": {"r²SCAN+rVV10": 0.41, "optB88-vdW": 0.39, "rev-vdW-DF2": 0.37, "RPBE": 0.4}, "agreement": "The slab's 3 methods with dispersion span 0.04 eV, or 10% of r²SCAN+rVV10's value."}, {"quantity": "energy of the highest saddle, from the reactants apart", "eV": {"r²SCAN+rVV10": -2.51, "optB88-vdW": -1.84, "rev-vdW-DF2": -2.12, "RPBE": -0.06}, "agreement": "The slab's 3 methods with dispersion agree on the sign, and span 0.67 eV, or 27% of r²SCAN+rVV10's value. RPBE, without dispersion, has the same sign as r²SCAN+rVV10."}, {"quantity": "reaction energy with all the products on the surface, from the reactants apart", "eV": {"r²SCAN+rVV10": -3.76, "optB88-vdW": -2.98, "rev-vdW-DF2": -3.23, "RPBE": -1.17}, "agreement": "The slab's 3 methods with dispersion agree on the sign, and span 0.78 eV, or 21% of r²SCAN+rVV10's value. RPBE, without dispersion, has the same sign as r²SCAN+rVV10."}], "states": [{"state": "the path's start", "is": "a minimum", "energy_eV": -2.93, "lengths_Å": {"O65–H72": 0.98, "H72–Ru51": 2.94, "O65–Ru56": 2.42}, "bonded_neighbours_Å": {"Ru51": "9 Ru at 2.54 to 2.74", "Ru56": "9 Ru at 2.55 to 2.75", "O65": "H72 0.98, C66 1.37", "H72": "O65 0.98"}, "bader_charges_e": {"Ru51": -0.12, "Ru56": 0.06, "O65": -1.16, "H72": 0.59, "sum over the atoms from the gas": -0.35}, "work_function_eV": 3.98, "dipole_e_Å": 0.65, "other_bonds_since_the_reactants": "Ru55–C71, Ru59–C69, Ru59–C70, Ru60–C67 and Ru60–C68 formed"}, {"state": "the saddle", "is": "a saddle", "energy_eV": -2.51, "lengths_Å": {"O65–H72": 1.3, "H72–Ru51": 2.05, "O65–Ru56": 2.26}, "imaginary_wavenumber_per_cm": 1358, "bonded_neighbours_Å": {"Ru51": "9 Ru at 2.55 to 2.74", "Ru56": "H72 1.99, O65 2.26, 9 Ru at 2.55 to 2.76", "O65": "C66 1.33, Ru56 2.26", "H72": "Ru56 1.99"}, "bader_charges_e": {"Ru51": -0.08, "Ru56": 0.13, "O65": -1.1, "H72": 0.21, "sum over the atoms from the gas": -0.54}, "work_function_eV": 4.28, "dipole_e_Å": 0.49, "other_bonds_since_the_reactants": "Ru55–C71, Ru59–C69, Ru60–C67 and Ru60–C68 formed"}, {"state": "the path's end", "is": "a minimum", "energy_eV": -3.51, "lengths_Å": {"O65–H72": 2.42, "H72–Ru51": 1.83, "O65–Ru56": 2.13}, "bonded_neighbours_Å": {"Ru51": "H72 1.83, 9 Ru at 2.55 to 2.78", "Ru56": "O65 2.13, 9 Ru at 2.61 to 2.78", "O65": "C66 1.29, Ru56 2.13", "H72": "Ru52 1.80, Ru51 1.83"}, "bader_charges_e": {"Ru51": 0.04, "Ru56": 0.27, "O65": -1.15, "H72": -0.25, "sum over the atoms from the gas": -0.95}, "work_function_eV": 4.4, "dipole_e_Å": 0.42, "other_bonds_since_the_reactants": "Ru52–H72, Ru55–C70, Ru55–C71, Ru59–C69 and Ru60–C67 formed"}, {"state": "the settled product", "bonded_neighbours_Å": {"Ru51": "9 Ru at 2.55 to 2.73", "Ru56": "O65 2.09, 9 Ru at 2.58 to 2.74", "O65": "C66 1.30, Ru56 2.09", "H72": "Ru52 1.87, Ru64 1.91, Ru63 1.91"}, "bader_charges_e": {"Ru51": -0.01, "Ru56": 0.22, "O65": -1.15, "H72": -0.3}, "work_function_eV": 4.36, "dipole_e_Å": 0.44}], "vibrations_at_its_top": {"method": "r²SCAN+rVV10, harmonic, with imaginary wavenumbers written as negative", "moving_atoms": "C6H6O", "zero_point_energy_less_the_reactants_eV": -0.26, "wavenumbers_per_cm": [3150, 3149, 3148, 3092, 3063, 1454, 1438, 1411, 1371, 1357, 1263, 1242, 1133, 1111, 1022, 993, 989, 933, 873, 871, 836, 796, 778, 763, 746, 653, 571, 526, 499, 490, 428, 419, 269, 261, 254, 127, 99, 79, -1360]}, "positions_Å": {"the saddle": "Ru51 -1.41 5.46 12.33; Ru55 1.33 5.41 12.31; Ru56 -0.03 7.82 12.31; Ru59 4.05 5.44 12.34; Ru60 2.70 7.82 12.36; O65 0.04 7.43 14.54; C66 1.25 6.87 14.45; C67 2.42 7.72 14.51; C68 3.71 7.12 14.48; C69 3.88 5.69 14.50; C70 2.71 4.86 14.43; C71 1.39 5.44 14.46; H72 -0.80 6.75 13.81; H73 2.28 8.72 14.91; H74 4.56 7.73 14.77; H75 4.79 5.27 14.90; H76 2.81 3.81 14.70; H77 0.56 4.85 14.86", "the settled product": "Ru51 -1.38 5.42 12.29; Ru52 -2.71 7.80 12.31; Ru55 1.32 5.41 12.32; Ru56 -0.03 7.80 12.34; Ru59 4.04 5.44 12.33; Ru60 2.71 7.83 12.34; Ru63 -4.03 5.43 12.32; Ru64 5.41 7.83 12.33; O65 0.11 7.67 14.42; C66 1.24 7.03 14.41; C67 2.49 7.77 14.48; C68 3.73 7.05 14.47; C69 3.77 5.62 14.49; C70 2.53 4.90 14.45; C71 1.27 5.58 14.47; H72 -4.02 7.01 13.39; H73 2.45 8.78 14.87; H74 4.63 7.59 14.76; H75 4.65 5.13 14.89; H76 2.54 3.85 14.72; H77 0.39 5.09 14.86"}}, {"sort": "scission of one of its C–H bonds", "equation": "phenol → C₆H₅O* + H*, by C–H scission", "reacting_bonds": {"where_the_path's_search_began": "at a C bonded to two C and one H, over one Ru atom", "bonds_to_break": ["C68–H74"], "pairs_that_the_search_drew_together": ["H74–Ru53", "C68–Ru53"]}, "outcome": "One saddle was found on the path.", "values": [{"quantity": "barrier, from the bound molecule to the highest saddle", "eV": {"r²SCAN+rVV10": 0.87, "optB88-vdW": 0.88, "rev-vdW-DF2": 0.83, "RPBE": 0.83}, "agreement": "The slab's 3 methods with dispersion span 0.05 eV, or 6% of r²SCAN+rVV10's value."}, {"quantity": "energy of the highest saddle, from the reactants apart", "eV": {"r²SCAN+rVV10": -2.06, "optB88-vdW": -1.35, "rev-vdW-DF2": -1.65, "RPBE": 0.36}, "agreement": "The slab's 3 methods with dispersion agree on the sign, and span 0.71 eV, or 34% of r²SCAN+rVV10's value. RPBE, without dispersion, has the opposite sign to r²SCAN+rVV10."}, {"quantity": "reaction energy with all the products on the surface, from the reactants apart", "eV": {"r²SCAN+rVV10": -2.63, "optB88-vdW": -1.87, "rev-vdW-DF2": -2.18, "RPBE": -0.15}, "agreement": "The slab's 3 methods with dispersion agree on the sign, and span 0.76 eV, or 29% of r²SCAN+rVV10's value. RPBE, without dispersion, has the same sign as r²SCAN+rVV10."}], "states": [{"state": "the saddle", "is": "a saddle", "energy_eV": -2.06, "lengths_Å": {"C68–H74": 1.67, "H74–Ru53": 1.67, "C68–Ru53": 2.06}, "imaginary_wavenumber_per_cm": 890, "bonded_neighbours_Å": {"Ru53": "H74 1.67, C68 2.06, 9 Ru at 2.69 to 2.76", "C68": "C69 1.46, C67 1.47, Ru53 2.06, Ru49 2.39, Ru52 2.39", "H74": "Ru53 1.67"}, "bader_charges_e": {"Ru53": 0.1, "C68": -0.23, "H74": -0.06, "sum over the atoms from the gas": -0.51}, "work_function_eV": 4.14, "dipole_e_Å": 0.56, "other_bonds_since_the_reactants": "Ru49–C67, Ru49–C68, Ru52–C68, Ru52–C69, Ru52–C70 and Ru64–C71 formed"}, {"state": "the path's end", "is": "a minimum", "energy_eV": -2.63, "lengths_Å": {"C68–H74": 3.0, "H74–Ru53": 1.81, "C68–Ru53": 2.07}, "bonded_neighbours_Å": {"Ru53": "H74 1.81, C68 2.07, 9 Ru at 2.68 to 2.76", "C68": "C69 1.46, C67 1.47, Ru53 2.07, Ru49 2.38, Ru52 2.40", "H74": "Ru53 1.81, Ru57 1.92, Ru58 1.93"}, "bader_charges_e": {"Ru53": 0.21, "C68": -0.26, "H74": -0.26, "sum over the atoms from the gas": -0.79}, "work_function_eV": 4.22, "dipole_e_Å": 0.52, "other_bonds_since_the_reactants": "Ru49–C67, Ru49–C68, Ru52–C68, Ru52–C69, Ru52–C70, Ru57–H74, Ru58–H74 and Ru64–C71 formed"}]}], "rates": {"about": "Rates are by transition-state theory, from each named method's energies on r²SCAN+rVV10's structures, with a value for each temperature. The spread is the range of the methods' logarithms. rev-vdW-DF2 and optB88-vdW are close kin, so their agreement shows little. Gases are ideal, with their translation, rigid rotation, symmetry number and spin. Calculated vibrations are r²SCAN+rVV10's harmonic ones, of the whole molecule and of the surface's light atoms that it engages. A small imaginary one counts as real, and any under 50 cm⁻¹ is raised to that. Estimated vibrations come from a rule of ours, which turns a gas's rigid motions into soft vibrations and is fitted to calculated ones, so their prefactors are only typical ones. On 919 calculated states, most of them outside that fit, it misses the free energy's thermal part by 12% on average (about 13-fold in a rate at 280 °C), and by far more with bulky ligands, so it's shifted to match a like calculated state where there is one. Every site is taken to cover 0.2 nm², to match the calculated one, to ignore its neighbours and to trap each molecule that strikes it while it's empty. Desorption follows from that by detailed balance. “At once” marks a constant over kT/h, about 10¹³ s⁻¹, where this theory fails and no spread is given. A reaction's rate is how fast an unreacted site is converted for good, if that were its only reaction. A product can fall back until its by-product leaves, or until a further step uses it up, which is assumed to take a second. Only the time that a site spends unreacted is counted, so a rate can exceed that step's. An H atom that splits off an arriving molecule on a metal is assumed not to return. The rate includes the wait for a molecule, so it can't exceed the collisions, and methods that all reach that limit may still differ on the barrier. Tunnelling, other conformers and a weakly bound molecule's free gliding are left out, so the spread isn't the whole error. These are single steps on an ideal face, and not rates of growth.", "celsius": [150, 250, 350, 450], "gas_pressure_Pa": 10, "log10_collisions_with_a_site_per_second": [4.4, 4.4, 4.3, 4.3], "the_whole_molecule": {"vibrations": "calculated", "entropy_of_adsorption_J_per_mol_K_at_250_C_and_1_bar": -197, "desorption": {"log10_prefactor_per_second_at_250_C": 18.4, "arrhenius_activation_energy_eV_at_250_C": {"r²SCAN+rVV10": 2.93, "rev-vdW-DF2": 2.48, "optB88-vdW": 2.23}, "log10_rate_constant_per_second": {"r²SCAN+rVV10": [-16.4, -9.8, -5.2, -2.0], "rev-vdW-DF2": [-11.1, -5.5, -1.6, 1.1], "optB88-vdW": [-8.1, -3.0, 0.4, 2.8], "spread": [8.3, 6.8, 5.6, 4.8]}}, "log10_share_of_sites_taken_if_it_did_not_react": {"r²SCAN+rVV10": [0.0, 0.0, 0.0, 0.0], "rev-vdW-DF2": [0.0, 0.0, 0.0, 0.0], "optB88-vdW": [0.0, 0.0, 0.0, 0.0], "spread": [0.0, 0.0, 0.0, 0.0]}}, "reactions": [{"equation": "phenol → OPh* + H*, by O–H scission", "vibrations": "calculated", "over_its_transition_state_from_the_bound_molecule": {"log10_prefactor_per_second_at_250_C": 12.8, "arrhenius_activation_energy_eV_at_250_C": {"r²SCAN+rVV10": 0.25, "rev-vdW-DF2": 0.2, "optB88-vdW": 0.23}, "log10_rate_constant_per_second": {"r²SCAN+rVV10": [9.8, 10.4, 10.8, 11.1], "rev-vdW-DF2": [10.4, 10.8, 11.2, 11.4], "optB88-vdW": [10.1, 10.6, 11.0, 11.2], "spread": [0.6, 0.4, 0.4, 0.3]}}, "log10_reverse_rate_constant_per_second": {"r²SCAN+rVV10": [-1.0, 1.7, 3.6, 5.0], "rev-vdW-DF2": [0.5, 3.0, 4.7, 5.9], "optB88-vdW": [0.2, 2.7, 4.5, 5.7], "spread": [1.5, 1.3, 1.1, 0.9]}, "log10_chance_that_a_colliding_molecule_reacts_before_it_leaves": {"r²SCAN+rVV10": [0.0, 0.0, 0.0, 0.0], "rev-vdW-DF2": [0.0, 0.0, 0.0, 0.0], "optB88-vdW": [0.0, 0.0, 0.0, 0.0], "spread": [0.0, 0.0, 0.0, 0.0]}, "log10_rate_per_site_per_second_if_it_were_the_only_reaction": {"r²SCAN+rVV10": [4.4, 4.4, 4.3, 4.3], "rev-vdW-DF2": [4.4, 4.4, 4.3, 4.3], "optB88-vdW": [4.4, 4.4, 4.3, 4.3], "spread": [0.0, 0.0, 0.0, 0.0]}}, {"equation": "phenol → C₆H₅O* + H*, by C–H scission", "note": "By r²SCAN+rVV10 at 150 °C its H could return within a second, so its rate holds only if that H is carried off.", "vibrations": "calculated and estimated", "over_its_transition_state_from_the_bound_molecule": {"log10_prefactor_per_second_at_250_C": 12.8, "log10_rate_constant_per_second": {"r²SCAN+rVV10": [4.4, 6.0, 7.1, 7.9], "rev-vdW-DF2": [4.8, 6.4, 7.4, 8.2], "optB88-vdW": [4.3, 5.9, 7.0, 7.8], "spread": [0.5, 0.5, 0.4, 0.4]}}, "log10_rate_per_site_per_second_if_it_were_the_only_reaction": {"r²SCAN+rVV10": [4.1, 4.4, 4.3, 4.3], "rev-vdW-DF2": [4.3, 4.4, 4.3, 4.3], "optB88-vdW": [4.0, 4.4, 4.3, 4.3], "spread": [0.3, 0.0, 0.0, 0.0]}}]}, "run_times": ["placing of the adsorbate's starts, by geometry alone: 3 s on 4 vCPUs (AMD EPYC).", "relaxations with a learned potential, and not DFT, 2 runs (77 atoms): 2 to 39 s each on one shared H100.", "anneals by molecular dynamics, and relaxations with a learned potential, and not DFT, 3 runs (77 atoms): 40 to 56 s each on one shared H100.", "search for poses with the learned potential PET-MAD-S 1.6.0 and D3 (77 atoms): 969 s on 16 vCPUs (AMD EPYC).", "r²SCAN+rVV10 relaxation, with the learned potential PET-MAD choosing the steps, 9 runs (64 to 77 atoms): 103 to 1,217 s each on 16 vCPUs (AMD EPYC, Intel Xeon).", "r²SCAN+rVV10 single point, with a search for lower electronic states, 10 runs (64 to 77 atoms): 634 to 2,107 s each on 16 vCPUs (AMD EPYC, Intel Xeon).", "r²SCAN+rVV10 relaxation of a molecule in the DFT code, with the learned potential PET-MAD choosing the steps (13 atoms): 22 s on 8 vCPUs (AMD EPYC).", "r²SCAN+rVV10 single point of a molecule in the DFT code, with a search for lower electronic states (13 atoms): 31 s on 8 vCPUs (AMD EPYC).", "search for the step's paths with the learned potential PET-MAD and D3(BJ), 2 runs (77 atoms): 943 to 1,475 s each on 16 vCPUs (AMD EPYC).", "r²SCAN+rVV10 search for saddles and their ends in the DFT code, with the learned potential PET-MAD choosing the steps, 2 runs (77 atoms): 1,424 to 6,825 s each on 32 vCPUs (AMD EPYC, Intel Xeon).", "rev-vdW-DF2 single point, with a search for lower electronic states, 3 runs (64 to 77 atoms): 224 to 998 s each on 16 vCPUs (AMD EPYC, Intel Xeon).", "optB88-vdW single point, with a search for lower electronic states, 3 runs (64 to 77 atoms): 247 to 501 s each on 16 vCPUs (AMD EPYC).", "RPBE single point, with a search for lower electronic states, 3 runs (64 to 77 atoms): 226 to 468 s each on 16 vCPUs (AMD EPYC, Intel Xeon).", "rev-vdW-DF2 single point of a molecule in the DFT code, with a search for lower electronic states (13 atoms): 19 s on 8 vCPUs (AMD EPYC).", "optB88-vdW single point of a molecule in the DFT code, with a search for lower electronic states (13 atoms): 19 s on 8 vCPUs (AMD EPYC).", "RPBE single point of a molecule in the DFT code, with a search for lower electronic states (13 atoms): 12 s on 8 vCPUs (AMD EPYC).", "rev-vdW-DF2 single points on 3 structures in the DFT code, with a search for lower electronic states, 2 runs (77 atoms): 877 to 1,025 s each on 16 vCPUs (AMD EPYC).", "optB88-vdW single points on 3 structures in the DFT code, with a search for lower electronic states, 2 runs (77 atoms): 1,090 to 1,966 s each on 16 vCPUs (AMD EPYC, Intel Xeon).", "RPBE single points on 3 structures in the DFT code, with a search for lower electronic states, 2 runs (77 atoms): 944 to 1,035 s each on 16 vCPUs (AMD EPYC).", "r²SCAN+rVV10 force constants by finite differences in the DFT code, 3 runs (77 atoms): 3,717 to 10,817 s each on 16 vCPUs (AMD EPYC, Intel Xeon).", "r²SCAN+rVV10 force constants by finite differences in the DFT code (13 atoms): 401 s on 8 vCPUs (AMD EPYC)."]}